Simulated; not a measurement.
{"formula": "ScPd2In7", "space_group": "I4/mmm", "property": "electric field gradients and quadrupole couplings", "method": {"name": "r²SCAN", "program": "our DFT code", "known_error": "In our tests on 74 crystals, 83 quadrupole couplings of various elements lay typically 10% from the measured ones, and within 25% four times in five, though small ones can be far off."}, "notes": ["The gradients are for atoms at rest. Vzz is the tensor's principal value of largest size. A coupling is the size of eQVzz/h, for the isotope's tabulated quadrupole moment Q (Stone, IAEA, INDC(NDS)-0833, 2021). A site's number counts its element's sites in the structure's order.", "Spin–orbit coupling is left out, which can move the gradients at and beside In. In our tests it moved some heavy elements' by next to nothing, and Bi's in Bi₂Se₃ by over half.", "The gradient at Pd is what is left of large parts that cancel. In our repeats of gradients over 0.3 × 10²¹ V/m² that passed our other checks, our DFT code's and VASP's sizes differed by over a quarter at 3 of 36 sites of Pd and 12 of 55 of Pt."], "caution": "Some of these results are doubtful; see the notes after them.", "values": {"sites": {"Sc": {"Vzz_1e21_V_per_m2": -0.63, "asymmetry": 0.0, "isotope": "45Sc", "quadrupole_coupling_size_MHz": 3.35, "highest_NQR_line_MHz": 0.718}, "Pd": {"Vzz_1e21_V_per_m2": -1.23, "asymmetry": 0.0, "isotope": "105Pd", "quadrupole_coupling_size_MHz": 19.7, "highest_NQR_line_MHz": 5.91}, "In1": {"Vzz_1e21_V_per_m2": 6.98, "asymmetry": 0.0, "Vzz_axis": "along c", "isotope": "115In", "quadrupole_coupling_size_MHz": 130, "highest_NQR_line_MHz": 21.7}, "In2": {"Vzz_1e21_V_per_m2": -2.4, "asymmetry": 0.0, "Vzz_axis": "along c (towards a neighbouring In)", "isotope": "115In", "quadrupole_coupling_size_MHz": 44.8, "highest_NQR_line_MHz": 7.46}, "In3": {"Vzz_1e21_V_per_m2": 16.3, "asymmetry": 0.48, "Vzz_axis": "at right angles to c", "isotope": "115In", "quadrupole_coupling_size_MHz": 305, "highest_NQR_line_MHz": 49.9}}}, "structure": {"cell": {"a": 4.543, "c": 21.395}, "sites": [["Sc", "2a", 0, 0, 0], ["Pd", "4e", 0, 0, 0.1723], ["In", "2b", 0, 0, 0.5], ["In", "4d", 0, 0.5, 0.25], ["In", "8g", 0, 0.5, 0.1027]], "relaxed_in": "r²SCAN", "starting_structure": "a guess, made by putting other elements into another crystal's structure, and relaxing or resizing it with learned potentials"}, "ground_state": {"method": "r²SCAN", "program": "our DFT code", "energy_above_hull_meV_per_atom": 0, "magnetic_order": "none"}, "notes_on_the_results": {"notes": ["At In2, a coarser mesh of k-points changes the gradient by 10%.", "By Löwdin's projections, In1's p orbital along the axis of Vzz holds 0.65 electrons, and the two across it 0.77 each on average; In2's p orbital along the axis of Vzz holds 0.68 electrons, and the two across it 0.65 each on average; In3's p orbital along the axis of Vzz holds 0.54 electrons, and the two across it 0.76 each on average. These counts move charge from anions to cations, so they compare only between sites with like neighbours, and to about 0.03 electron. In our tests such counts followed large changes of a gradient, but not always those of about 10%.", "At Sc and Pd, a coarser mesh of k-points may change the gradient by up to a quarter, or by 0.04 × 10²¹ V/m² where it is small."]}, "run_times": {"this_property": ["Our DFT code, r²SCAN single point with electric field gradients (10 atoms, 1,944 k-points): 18 s on 16 vCPUs (AMD EPYC).", "Our DFT code, r²SCAN single point with electric field gradients (10 atoms, 800 k-points): 21 s on 4 vCPUs (AMD EPYC).", "Our DFT code, r²SCAN single point (10 atoms, 512 k-points): 32 s on 4 vCPUs (AMD EPYC).", "Together these used 8.3 vCPU-minutes."]}}